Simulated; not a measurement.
{"formula": "Mg2CdZnS4", "space_group": "I-42m", "property": "point defect", "of": {"defect": "Li on Cd's site"}, "method": {"name": "r²SCAN supercell at one k-point, searched from several starting structures in PBEsol, corrected for its size, and set against HSE06's band edges", "program": "VASP 6.6.1, with our DFT code for the band edges and the permittivity, and pydefect 0.10.1 for the correction", "known_error": "Twenty-four acceptors' levels were 0.26 eV from measured ones on average, and mostly too deep, and localised holes were up to 0.8 eV too deep; formation energies were 0.5 eV off for Schottky and Frenkel pairs, nearly all in halides, and a like calculation of neutral oxygen vacancies was 0.8 eV off."}, "notes": ["Charges from +1 to −1 were calculated, in a supercell of 48 atoms whose images lie 10.6 Å apart. There, at one mean-value k-point, away from Γ, VASP relaxed ten defect structures with PBEsol, and then, with r²SCAN, the best at each charge that the defect held. A relaxation stops, often at its first step in the second functional, once it is predicted to gain under 4 meV more in the first or 8 meV in the second, and that gain is counted. One that runs out of steps may have up to 50 meV left. The size correction (after Kumagai and Oba) uses a static permittivity of 7.4 to 7.5 by axis.", "The remaining notes are on the crystal's structure and ground state.", "The gap in r²SCAN is typically 20 to 30% too narrow, by our tests."], "caution": "Some of these results are doubtful; see the notes after them.", "values": {"host_band_gap_eV": 3.46, "stable_charges": [0, -1], "further_charges_may_be_stable": true, "transition_levels": [{"charges": "0/-1", "above_valence_band_eV": 0.87, "below_conduction_band_eV": 2.59, "kind": "hole localised at the defect"}], "formation_energy_with_fermi_level_at_valence_band_top_eV": {"+1": 1.15, "0": 1.15, "-1": 2.02}, "formation_energy_with_fermi_level_in_mid_gap_eV": 0.29, "growth_for_these_energies": {"favours_the_defect": "most", "chemical_potentials_from_elements_at_0_K_eV": {"Li": -2.27, "Cd": -1.62}, "in_equilibrium_with": ["the phases into which the crystal would decompose, in its place", "elemental S", "solid CdS from the Materials Project", "solid Li₂S from the Materials Project"]}, "unpaired_electrons": {"0": 1, "-1": 0}, "capture_of_a_carrier": {"charge_before": 0, "captures": "electron", "zero_phonon_line_eV": 2.59, "relaxation_energy_eV": 0.68, "mean_phonon_energy_meV": 30, "huang_rhys_factor": 22.7, "classical_barrier_to_nonradiative_capture_eV": 1.34, "emission_peak_if_radiative_eV": 1.91, "emission_width_at_300_K_eV": 0.46}}, "structure": {"cell": {"a": 5.669, "c": 11.184}, "sites": [["Mg", "4d", 0, 0.5, 0.25], ["Cd", "2a", 0, 0, 0], ["Zn", "2b", 0, 0, 0.5], ["S", "8i", 0.2348, 0.2348, 0.3748]], "relaxed_in": "r²SCAN", "starting_structure": "a calculated one from the Alexandria database"}, "ground_state": {"method": "r²SCAN", "program": "our DFT code", "energy_above_hull_meV_per_atom": 22, "magnetic_order": "none"}, "notes_on_the_results": {"notes": ["Aligned by the mean electrostatic potential, HSE06's valence-band top lies 0.44 eV below r²SCAN's, and its conduction-band bottom 0.12 eV above r²SCAN's, whose gap is 2.90 eV with the supercell's settings. Unless it is said below, a deep level stays put while those edges move, so its depth changes by that edge's shift.", "At the level (0/−1) the hole is localised on a single S (one with 1 Li, 2 Mg and 1 Zn neighbours). Its energy is taken from the orbital that it empties, in the distorted cell with that orbital filled, since r²SCAN would spread it out, and moves with the valence-band top from r²SCAN to HSE06. It isn't known whether the defect can turn positive, since no starting structure put a second hole into the first one's distortion.", "At a charge of −1, it has 4 S at 2.48 Å, where Cd had 4 S at 2.55 Å. At a charge of 0 the defect has the localised hole. 67% of its orbital is on one S, with 10% on another S nearby. The first S's bond to Zn, of 2.31 Å, lengthens by 0.07 Å, its 2 bonds to Mg, of 2.41 Å, lengthen by 0.10 Å, and its bond to Li, of 2.48 Å, lengthens by 0.59 Å. The S moves 0.35 Å relative to those neighbours.", "At a charge of +1 it or the atoms near it can rearrange, but the best such structure that was found misses being stable by 0.00 eV where it comes nearest: it has 4 S at 2.32 to 2.44 Å, where Cd had 4 S at 2.55 Å, and lies 0.4 Å off the site, and 2 S atoms have moved 1.0 to 1.1 Å off their sites, and two S have formed a bond of 2.12 Å.", "These energies put the crystal 22 meV per atom above its competing phases of other formulas, which is within the functional's error, so it is taken as level with them, which narrows the chemical potentials' range or fixes them.", "At a charge of 0 the defect can capture an electron from the conduction-band bottom, which frees 2.59 eV. The atoms then move, by 2.9 amu^½ Å in mass-weighted distance, and give 0.68 eV to phonons, so the emission peaks at 1.91 eV. Of that relaxation, 0.15 eV is the correction for the cell's size, mostly for the ions' polarisation beyond it. The motion and its forces are only those within the cell. By the forces that set off that motion, the phonons' mean energy is 30 meV, and so the Huang–Rhys factor is 23. That makes the band 0.34 eV wide at half its height in the cold, and 0.46 eV at 300 K. The two states' parabolas cross 1.3 eV up, which is the classical barrier to capture without light. Any error in HSE06's gap passes into these energies. Stiff modes rule the phonons' mean energy, so the Huang–Rhys factor is a lower bound. In our tests in GaN, this method's emission peaks were 0.15 to 0.9 eV too low.", "With the Fermi level less than 1.44 eV below the conduction-band bottom its energy is below zero, so it would form until it had pushed the Fermi level back.", "Only the nearest neighbours are listed, so longer bonds may be left out. HSE06 often makes so wide a gap too narrow, by a few tenths of an eV or, in the widest, by over 2 eV, so levels may lie further from one edge or both than is given, and one just inside the true gap may be missed. The edges' error also passes into the formation energies of charged states, and of those with a shallow or localised carrier."]}, "run_times": {"this_property": ["Our DFT code, r²SCAN single point (8 atoms, 75 k-points): 8 s on 4 vCPUs (AMD EPYC).", "Our DFT code, HSE06 single point (8 atoms, 75 k-points): 28 s on 16 vCPUs (AMD EPYC).", "Our DFT code, r²SCAN single point with band energies (8 atoms, 5×5×5 k-mesh, bands at 4 k-points): 10 s on 4 vCPUs (AMD EPYC).", "Our DFT code, r²SCAN DFPT Γ-point phonons, permittivity and Born charges with their ground state (8 atoms, 75 k-points, further k-points of its own for the field's response): 15 s on 16 vCPUs (AMD EPYC).", "pydefect, finite-size charge corrections, 13 runs: 2 to 3 s each on 4 vCPUs (Intel Xeon), summing to 30 s.", "Its runs, timed or not, include those on the perfect crystal, and any on an element, but not those behind its hull of competing phases."]}}